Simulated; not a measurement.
{"formula": "GeSi3O8", "space_group": "P3_221", "property": "core-level shift in X-ray photoemission", "of": {"line": "O 1s", "reference": "IrO₂, in space group 136"}, "method": {"name": "r²SCAN without spin–orbit coupling, with a core electron taken out of one atom in a supercell of 72 atoms, and the valence electrons relaxed (ΔSCF). Our own script subtracts the reference crystal's result", "program": "VASP 6.6.1, with our DFT code and pydefect 0.10.1 for a charged supercell's images", "known_error": "In our tests on 16 lines of oxides with a gap, 11 shifts were 0.4 to 1.5 eV above the measured ones, by 1.1 on average, and the others, which were Ti's and those of the narrow-gap Bi₂O₂Se, were up to 0.8 below them."}, "notes": ["The hole leaves the supercell charged. The screening part includes a correction of +0.84 eV for its periodic images, with the electrons' permittivity of 2.5 that our DFT code gives in r²SCAN.", "Counted from the valence band's top, as the known error's measurements of such crystals are too, a shift tells as much of that top as of the atom's charge. Counted from the Fermi level, as most spectra are, the line would lie higher by up to that top's real distance from the conduction band. The top is r²SCAN's, whose error differs between kinds of state, so a small shift between two crystals with unlike tops may be the functional's.", "The sites of O are numbered as the structure lists them, and a value without a site is the mean over its atoms.", "A positive shift is a higher binding energy than the reference's. The initial-state part is from the level's depth in the ground state, and the screening part is positive where the hole is screened less well than in the reference. Satellites, vibrations and surfaces are left out.", "The level's depth is from the crystal's own cell, and the screening part from two runs of the supercell with the same settings, with the hole and without. There the hole's atom is a species of its own, and the others may have softer PAW files.", "The reference was calculated at its measured structure.", "The remaining notes are on the crystal's structure and ground state.", "The gap in r²SCAN is typically 20 to 30% too narrow, by our tests."], "structure": {"cell": {"a": 9.877, "c": 5.465}, "sites": [["Ge", "3a", 0.2359, 0, "2/3"], ["Si", "3a", 0.7296, 0, "2/3"], ["Si", "6c", 0.232, 0.5026, 0.6811], ["O", "6c", 0.0582, 0.8527, 0.5585], ["O", "6c", 0.0658, 0.3701, 0.5717], ["O", "6c", 0.1408, 0.7072, 0.2306], ["O", "6c", 0.2095, 0.6407, 0.7957]], "relaxed_in": "r²SCAN", "starting_structure": "an ordered model of a disordered alloy, made by putting other elements into a structure from the Materials Project or the Crystallography Open Database and relaxing it with the learned potential PET-OMat"}, "values": {"binding_energy_from_the_valence_band_top_eV": 529.28, "binding_energy_shift_eV": -0.72, "initial_state_part_eV": -3.87, "screening_part_eV": 3.16, "binding_energy_from_the_valence_band_top_by_site_eV": {"O1": 529.21, "O2": 529.2, "O3": 529.38, "O4": 529.36}, "binding_energy_shift_by_site_eV": {"O1": -0.79, "O2": -0.8, "O3": -0.62, "O4": -0.64}, "initial_state_part_by_site_eV": {"O1": -3.79, "O2": -3.79, "O3": -3.94, "O4": -3.98}, "screening_part_by_site_eV": {"O1": 3.0, "O2": 2.99, "O3": 3.31, "O4": 3.34}, "counted_from": "the valence band's top", "reference_counted_from": "the Fermi level"}, "ground_state": {"method": "r²SCAN", "program": "our DFT code", "energy_above_hull_meV_per_atom": 22, "magnetic_order": "none"}, "run_times": {"this_property": ["Our DFT code, r²SCAN DFPT permittivity and Born charges with their ground state (36 atoms, 36 k-points, 36-point k-mesh for the density and further k-points of its own for the field's response): 32 s on 16 vCPUs (AMD EPYC).", "pydefect, image-charge correction: 2 s on 4 vCPUs (AMD EPYC).", "Its runs, timed or not, include those on its reference."]}}